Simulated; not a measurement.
{"formula": "Ti2Pt9Ga", "space_group": "P4/mmm", "property": "Bader charges", "method": {"name": "r²SCAN, with Bader's analysis of the density", "program": "our DFT code", "known_error": "In our tests on over 100 crystals, our DFT code's and VASP's mean charges of an element differed by 0.01 e in the median, and by about 0.3 e at most, in perchlorates, where our DFT code's match a calculation with all the electrons."}, "notes": ["Sites are numbered by element in the order of the structure's list, and are given only where an element's atoms differ by 0.05 e or more.", "A Bader charge is not an oxidation state: in a salt it's usually smaller, and in an alloy it also counts how the atoms share the space.", "Our own script averages the atoms' charges, and gives any maximum of the density on a bond between two like atoms of a non-metal or metalloid to those atoms.", "Electrons between the atoms, as in an electride, count as an atom's unless the density has a maximum there.", "The values leave out spin–orbit coupling."], "values": {"mean_charges_e": {"Ti": 1.71, "Pt": -0.48, "Ga": 0.95}, "charges_of_unlike_sites_e": {"Pt1": -0.4, "Pt2": -0.55, "Pt3": -0.53, "Pt4": -0.45}, "mean_basin_volumes_Å3": {"Ti": 8.7, "Pt": 16.9, "Ga": 10.7}}, "structure": {"cell": {"a": 3.917, "c": 11.746}, "sites": [["Ti", "2g", 0, 0, 0.3303], ["Pt", "1c", 0.5, 0.5, 0], ["Pt", "2e", 0, 0.5, 0.5], ["Pt", "2h", 0.5, 0.5, 0.3346], ["Pt", "4i", 0, 0.5, 0.1703], ["Ga", "1a", 0, 0, 0]], "relaxed_in": "r²SCAN", "starting_structure": "a calculated one from the Alexandria database"}, "ground_state": {"method": "r²SCAN", "program": "our DFT code", "energy_above_hull_meV_per_atom": 0, "magnetic_order": "none"}, "run_times": {"this_property": ["Our DFT code, r²SCAN single point with Bader charges (12 atoms, 486 k-points): 31 s on 4 vCPUs (AMD EPYC)."]}}